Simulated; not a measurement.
{"formula": "Cu3Au2Zn3", "space_group": "Pmmm", "property": "electric field gradients and quadrupole couplings", "method": {"name": "r²SCAN", "program": "dft", "known_error": "These runs use's own PAW data, which differ from the ground state's."}, "notes": ["The gradients are for atoms at rest. Vzz is the tensor's principal value of largest size. A coupling is the size of eQVzz/h, for the isotope's tabulated quadrupole moment Q (Stone, IAEA, INDC(NDS)-0833, 2021). A site's number counts its element's sites in the structure's order.", "Spin–orbit coupling is left out, which can move the gradients at and beside Au. In our tests it moved some heavy elements' by next to nothing, and Bi's in Bi₂Se₃ by over half."], "caution": "Some of these results are doubtful; see the notes after them.", "structure": {"cell": {"a": 3.855, "b": 3.84, "c": 7.47}, "sites": [["Cu", "1a", 0, 0, 0], ["Cu", "2s", 0.5, 0, 0.2474], ["Au", "2r", 0, 0.5, 0.2484], ["Zn", "1c", 0, 0, 0.5], ["Zn", "1f", 0.5, 0.5, 0], ["Zn", "1h", 0.5, 0.5, 0.5]], "relaxed_in": "r²SCAN", "starting_structure": "a calculated one from the Alexandria database"}, "values": {"sites": {"Cu1": {"Vzz_1e21_V_per_m2": -1.6, "asymmetry": 0.79, "isotope": "63Cu", "quadrupole_coupling_size_MHz": 8.53, "highest_NQR_line_MHz": 4.68}, "Cu2": {"Vzz_1e21_V_per_m2": 1.79, "asymmetry": 0.75, "isotope": "63Cu", "quadrupole_coupling_size_MHz": 9.53, "highest_NQR_line_MHz": 5.19}, "Au": {"Vzz_1e21_V_per_m2": 5.29, "asymmetry": 0.91, "Vzz_axis": "along c", "isotope": "197Au", "quadrupole_coupling_size_MHz": 70.0, "highest_NQR_line_MHz": 39.5}, "Zn1": {"Vzz_1e21_V_per_m2": -1.54, "asymmetry": 0.78, "isotope": "67Zn", "quadrupole_coupling_size_MHz": 4.53, "highest_NQR_line_MHz": 1.24}, "Zn2": {"Vzz_1e21_V_per_m2": 0.94, "asymmetry": 0.46, "isotope": "67Zn", "quadrupole_coupling_size_MHz": 2.79, "highest_NQR_line_MHz": 0.805}, "Zn3": {"Vzz_1e21_V_per_m2": -1.31, "asymmetry": 0.82, "isotope": "67Zn", "quadrupole_coupling_size_MHz": 3.86, "highest_NQR_line_MHz": 1.05}}}, "ground_state": {"method": "r²SCAN", "program": "dft", "energy_above_hull_meV_per_atom": 15, "magnetic_order": "none"}, "notes_on_the_results": {"notes": ["At Au, a coarser mesh of k-points changes the gradient by 6%.", "By Löwdin's projections in the DFT code, Au's d orbitals hold 9.76 electrons, and dxy + dx²−y² − (dxz + dyz)/2 − dz² is 0.00, with z along the axis of Vzz. These counts move charge from anions to cations, so they compare only between sites with like neighbours, and to about 0.03 electron. A positive imbalance makes Vzz more positive, but uneven p orbitals, which aren't counted, often outweigh it.", "The gradient at Au is less sure than the known error says. Those of linear gold(I) were 11 to 38% too small, and those of square-planar gold(III) up to 1.9 mm/s off, most of all where the measured one is near zero.", "At Cu1, Cu2, Zn1, Zn2 and Zn3, a coarser mesh of k-points may change the gradient by up to a quarter, or by 0.04 × 10²¹ V/m² where it is small.", "Where the asymmetry is near 1, Vzz's sign and axis say little."]}, "run_times": {"this_property": ["r²SCAN single point with electric field gradients (8 atoms, 3,600 k-points): 2.2 min on 4 vCPUs (Intel Xeon).", "r²SCAN single point with electric field gradients on a coarser k-mesh as a check (8 atoms, 1,690 k-points): 23 s on 4 vCPUs (AMD EPYC).", "r²SCAN single point (8 atoms, 800 k-points): 40 s on 4 vCPUs (AMD EPYC).", "Together these used 13 vCPU-minutes."]}}